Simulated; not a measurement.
{"formula": "LaCrWO6", "space_group": "P-31c", "property": "infrared spectrum", "method": {"name": "r²SCAN+U (U = 1 eV on Cr and 3 eV on W), from the harmonic vibrations at Γ and the Born charges, with those charges from Berry phases, and with the electronic permittivity in HSE06", "program": "dft", "known_error": "In our tests of r²SCAN on 200 measured infrared and Raman lines of 41 crystals, half of the frequencies were within 1.6% and nine in ten within 7%, soft ones worst, but no intensity was compared with a measurement; none of those tests was on a magnet."}, "notes": ["In our tests HSE06's electronic permittivity was 5% below the measured one in MnO, and 7 to 25% below PBEsol+U's in four oxides.", "By symmetry, the optical modes are 3A1g + 8Eg, seen in Raman spectra alone; 5A2u + 9Eu, seen in infrared spectra alone; and 4A1u + 5A2g, seen in neither.", "Only a few kinds of bond are examined in naming a mode's motion, so it may also stretch others.", "The lines are at their harmonic, transverse frequencies. Stability away from Γ wasn't calculated. Intensities are areas, averaged over directions and for a mole of the formula as it's written. A relative one has the largest as 100, and is null where symmetry forbids the line. Brackets give the direction of the field that is absorbed. Only the main shares of the kinetic energy are given.", "The values leave out spin–orbit coupling.", "The remaining notes are on the crystal's structure and ground state.", "In our tests on oxides, the gap in r²SCAN with a U missed measured ones by 0.5 eV on average, and was about as often too wide as too narrow.", "With spin–orbit coupling a gap in r²SCAN+U is usually too narrow, so it needn't be nearer the real one than the gap without.", "r²SCAN+U can choose the wrong magnetic order, or give one to a crystal that really has none."], "caution": "The crystal's structure or ground state is in some doubt; see the notes after the results.", "structure": {"cell": {"a": 5.161, "c": 10.346}, "sites": [["La", "2b", 0, 0, 0], ["Cr", "2c", "1/3", "2/3", 0.25], ["W", "2d", "2/3", "1/3", 0.25], ["O", "12i", 0.0091, 0.378, 0.6458]], "relaxed_in": "r²SCAN+U (U = 1 eV on Cr and 3 eV on W)", "starting_structure": "a calculated one from the Open Quantum Materials Database"}, "values": {"infrared_active_lines": 14, "strongest_line_cm-1": 430, "its_intensity_km_per_mol": 4096, "total_intensity_km_per_mol": 10488, "highest_polar_longitudinal_frequency_cm-1": 743, "lines": [{"frequency_cm-1": 77, "symmetry": "Eg", "relative_intensity": null, "raman_active": true, "kinetic_energy": "W 57%, O 28%, Cr 15%"}, {"frequency_cm-1": 83, "symmetry": "Eu (⊥ c)", "relative_intensity": 4, "raman_active": false, "kinetic_energy": "La 95%"}, {"frequency_cm-1": 96, "symmetry": "A2u (∥ c)", "relative_intensity": 11, "raman_active": false, "kinetic_energy": "La 43%, O 40%, Cr 17%"}, {"frequency_cm-1": 109, "symmetry": "A2g", "relative_intensity": null, "raman_active": false, "kinetic_energy": "W 72%, O 25%"}, {"frequency_cm-1": 114, "symmetry": "Eu (⊥ c)", "relative_intensity": 11, "raman_active": false, "kinetic_energy": "La 70%"}, {"frequency_cm-1": 164, "symmetry": "A2u (∥ c)", "relative_intensity": 0, "raman_active": false, "kinetic_energy": "W 47%, Cr 32%"}, {"frequency_cm-1": 176, "symmetry": "Eu (⊥ c)", "relative_intensity": 2, "raman_active": false, "kinetic_energy": "O 95%"}, {"frequency_cm-1": 181, "symmetry": "A1u", "relative_intensity": null, "raman_active": false, "kinetic_energy": "La 95%"}, {"frequency_cm-1": 182, "symmetry": "A2g", "relative_intensity": null, "raman_active": false, "kinetic_energy": "Cr 63%, O 21%, W 17%"}, {"frequency_cm-1": 207, "symmetry": "Eg", "relative_intensity": null, "raman_active": true, "kinetic_energy": "O 90%"}, {"frequency_cm-1": 257, "symmetry": "A2u (∥ c)", "relative_intensity": 6, "raman_active": false, "kinetic_energy": "O 76%"}, {"frequency_cm-1": 275, "symmetry": "Eu (⊥ c)", "relative_intensity": 32, "raman_active": false, "kinetic_energy": "O 61%, W 33%"}, {"frequency_cm-1": 286, "symmetry": "Eg", "relative_intensity": null, "raman_active": true, "kinetic_energy": "O 68%, W 28%"}, {"frequency_cm-1": 295, "symmetry": "A2g", "relative_intensity": null, "raman_active": false, "kinetic_energy": "O 80%, Cr 16%"}, {"frequency_cm-1": 296, "symmetry": "A1u", "relative_intensity": null, "raman_active": false, "kinetic_energy": "O 97%"}, {"frequency_cm-1": 329, "symmetry": "A1g", "relative_intensity": null, "raman_active": true, "kinetic_energy": "O 100%"}, {"frequency_cm-1": 343, "symmetry": "Eu (⊥ c)", "relative_intensity": 0, "raman_active": false, "kinetic_energy": "Cr 48%, O 44%"}, {"frequency_cm-1": 355, "symmetry": "Eg", "relative_intensity": null, "raman_active": true, "kinetic_energy": "Cr 55%, O 40%"}, {"frequency_cm-1": 430, "symmetry": "Eu (⊥ c)", "relative_intensity": 100, "raman_active": false, "kinetic_energy": "O 73%, Cr 26%", "motion": "stretches Cr–O"}, {"frequency_cm-1": 449, "symmetry": "Eg", "relative_intensity": null, "raman_active": true, "kinetic_energy": "O 82%, Cr 17%", "motion": "stretches Cr–O"}, {"frequency_cm-1": 490, "symmetry": "Eu (⊥ c)", "relative_intensity": 24, "raman_active": false, "kinetic_energy": "O 97%", "motion": "stretches Cr–O"}, {"frequency_cm-1": 491, "symmetry": "A2u (∥ c)", "relative_intensity": 15, "raman_active": false, "kinetic_energy": "O 70%, Cr 27%", "motion": "stretches Cr–O"}, {"frequency_cm-1": 494, "symmetry": "Eg", "relative_intensity": null, "raman_active": true, "kinetic_energy": "O 97%", "motion": "stretches Cr–O"}, {"frequency_cm-1": 505, "symmetry": "A2g", "relative_intensity": null, "raman_active": false, "kinetic_energy": "O 91%", "motion": "stretches Cr–O"}, {"frequency_cm-1": 545, "symmetry": "A2u (∥ c)", "relative_intensity": 33, "raman_active": false, "kinetic_energy": "O 87%", "motion": "stretches W–O"}, {"frequency_cm-1": 562, "symmetry": "Eu (⊥ c)", "relative_intensity": 12, "raman_active": false, "kinetic_energy": "O 99%", "motion": "stretches W–O"}, {"frequency_cm-1": 576, "symmetry": "Eg", "relative_intensity": null, "raman_active": true, "kinetic_energy": "O 99%", "motion": "stretches W–O"}, {"frequency_cm-1": 585, "symmetry": "Eu (⊥ c)", "relative_intensity": 6, "raman_active": false, "kinetic_energy": "O 96%", "motion": "stretches W–O"}, {"frequency_cm-1": 609, "symmetry": "A1g", "relative_intensity": null, "raman_active": true, "kinetic_energy": "O 100%", "motion": "stretches Cr–O"}, {"frequency_cm-1": 610, "symmetry": "Eg", "relative_intensity": null, "raman_active": true, "kinetic_energy": "O 96%", "motion": "stretches W–O"}, {"frequency_cm-1": 610, "symmetry": "A1u", "relative_intensity": null, "raman_active": false, "kinetic_energy": "O 99%", "motion": "stretches Cr–O"}, {"frequency_cm-1": 723, "symmetry": "A2g", "relative_intensity": null, "raman_active": false, "kinetic_energy": "O 84%", "motion": "stretches W–O"}, {"frequency_cm-1": 800, "symmetry": "A1u", "relative_intensity": null, "raman_active": false, "kinetic_energy": "O 99%", "motion": "stretches W–O"}, {"frequency_cm-1": 802, "symmetry": "A1g", "relative_intensity": null, "raman_active": true, "kinetic_energy": "O 100%", "motion": "stretches W–O"}]}, "ground_state": {"method": "r²SCAN+U", "program": "dft", "energy_above_hull_meV_per_atom": 23, "magnetic_order": "ferromagnetic", "kind_of_order_is_decided_in_this_method": false}, "notes_on_the_results": {"notes": ["The Born charges, as means over directions and each element's atoms, are 4.77 for La, 3.06 for Cr, 7.29 for W and −2.52 for O. A line's dipole needn't follow from the mean Born charges, since their principal values run from 1.61 to 3.79 for Cr and from −3.97 to −1.03 for O.", "The remaining notes are on the crystal's structure and ground state.", "The magnetic order is undecided, since the lowest states are too close to rank with confidence.", "The gap depends on the order: in r²SCAN+U and on the same k-points, another state, with opposed spins and no net moment, has a gap that is 0.09 eV wider."]}, "run_times": {"this_property": ["r²SCAN+U finite-difference Γ-point phonons with their ground state (18 atoms, 75 k-points, spin-polarised): 5.3 min on 16 vCPUs (Intel Xeon).", "r²SCAN+U single point with Berry-phase polarisation (18 atoms, 108 k-points, spin-polarised): 30 s on 4 vCPUs (Intel Xeon).", "r²SCAN+U single point with Berry-phase polarisation, 9 runs (18 atoms, 108 k-points, spin-polarised): 14 to 57 s each on 16 vCPUs, summing to 5.2 min.", "HSE06 single point (18 atoms, 32 k-points, spin-polarised): 59 s on 16 vCPUs (Intel Xeon).", "HSE06 DFPT permittivity and Born charges with their ground state (18 atoms, 32 k-points, further k-points of its own for the field's response, spin-polarised): 5.8 min on 32 vCPUs (Intel Xeon).", "Together these used 6.2 vCPU-hours."]}}